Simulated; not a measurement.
{"formula": "Cr(SO4)2Br", "space_group": "C2/m", "property": "Bader charges", "method": {"name": "r²SCAN+U+rVV10 (U = 1 eV on Cr), with Bader's analysis of the density", "program": "our DFT code", "known_error": "In our tests on over 100 crystals, our DFT code's and VASP's mean charges of an element differed by 0.01 e in the median, and by about 0.3 e at most, in perchlorates, where our DFT code's match a calculation with all the electrons."}, "notes": ["Sites are numbered by element in the order of the structure's list, and are given only where an element's atoms differ by 0.05 e or more.", "A Bader charge is not an oxidation state: in a salt it's usually smaller, and in an alloy it also counts how the atoms share the space.", "Our own script averages the atoms' charges, and gives any maximum of the density on a bond between two like atoms of a non-metal or metalloid to those atoms.", "Electrons between the atoms, as in an electride, count as an atom's unless the density has a maximum there.", "The remaining notes are on the crystal's structure and ground state.", "r²SCAN+U+rVV10 can choose the wrong magnetic order, or give one to a crystal that really has none."], "caution": "The crystal's structure or ground state is in some doubt; see the notes after the results.", "values": {"mean_charges_e": {"Cr": 2.07, "S": 4.09, "Br": 0.33, "O": -1.32}, "charges_of_unlike_sites_e": {"O1": -1.37, "O2": -1.28, "O3": -1.33}, "mean_basin_volumes_Å3": {"Cr": 7.2, "S": 3.5, "Br": 35.3, "O": 14.4}}, "structure": {"cell": {"a": 7.997, "b": 5.08, "c": 9.331, "beta": 119.21}, "sites": [["Cr", "2a", 0, 0, 0], ["S", "4i", 0.4617, 0, 0.1849], ["Br", "2c", 0, 0, 0.5], ["O", "4i", 0.2643, 0, 0.0446], ["O", "4i", 0.4735, 0, 0.3445], ["O", "8j", 0.0636, 0.2647, 0.1688]], "relaxed_in": "r²SCAN+U+rVV10 (U = 1 eV on Cr)", "starting_structure": "a calculated one from the Alexandria database"}, "ground_state": {"method": "r²SCAN+U+rVV10", "program": "our DFT code", "energy_above_hull_meV_per_atom": 124, "magnetic_order": "antiferromagnetic"}, "notes_on_the_results": {"notes": ["The remaining notes are on the crystal's structure and ground state.", "The crystal's relaxation moved far from the starting structure.", "Another structure of this formula, one from Alexandria in space group P-1, lies 113 meV per atom below the crystal.", "The ground state's Fermi level lies about 0.4 eV below a gap of about 0.4 eV, with 2 holes between them for every 24 atoms.", "The crystal comes out as a metal with its U, which suits insulators: a U favours moments, and an order of charges or orbitals that would open a gap can be missed."]}, "run_times": {"this_property": ["Our DFT code, r²SCAN+U+rVV10 single point with Bader charges (24 atoms, 270 k-points, spin-polarised): 76 s on 16 vCPUs (AMD EPYC)."]}}